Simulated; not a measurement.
{"formula": "Ra3Si6O9N4", "space_group": "P3", "property": "electric field gradients and quadrupole couplings", "method": {"name": "r²SCAN", "program": "dft", "known_error": "In our tests on 74 crystals, 83 quadrupole couplings of various elements lay typically 10% from the measured ones, and within 25% four times in five, though small ones can be far off."}, "notes": ["The gradients are for atoms at rest. Vzz is the tensor's principal value of largest size. A coupling is the size of eQVzz/h, for the isotope's tabulated quadrupole moment Q (Stone, IAEA, INDC(NDS)-0833, 2021). A site's number counts its element's sites in the structure's order.", "The values leave out spin–orbit coupling.", "The remaining notes are on the crystal's structure and ground state.", "Nearly all the compounds of Ra from which the hull is built are copies of like elements' compounds, so a missing competing phase is likelier than usual.", "The gap in r²SCAN is typically 20 to 30% too narrow, by our tests."], "caution": "Some of these results are doubtful; see the notes after them.", "values": {"sites": {"Ra1": {"Vzz_1e21_V_per_m2": 0.98, "asymmetry": 0.0}, "Ra2": {"Vzz_1e21_V_per_m2": 26.5, "asymmetry": 0.0}, "Ra3": {"Vzz_1e21_V_per_m2": 15.2, "asymmetry": 0.0}, "Si1": {"Vzz_1e21_V_per_m2": -2.68, "asymmetry": 1.0}, "Si2": {"Vzz_1e21_V_per_m2": -3.23, "asymmetry": 0.64}, "O1": {"Vzz_1e21_V_per_m2": 4.0, "asymmetry": 0.23, "isotope": "17O", "quadrupole_coupling_size_MHz": 2.48, "highest_NQR_line_MHz": 0.735}, "O2": {"Vzz_1e21_V_per_m2": 7.92, "asymmetry": 0.31, "isotope": "17O", "quadrupole_coupling_size_MHz": 4.9, "highest_NQR_line_MHz": 1.44}, "O3": {"Vzz_1e21_V_per_m2": 3.92, "asymmetry": 0.42, "isotope": "17O", "quadrupole_coupling_size_MHz": 2.43, "highest_NQR_line_MHz": 0.705}, "N1": {"Vzz_1e21_V_per_m2": -3.31, "asymmetry": 0.0, "Vzz_axis": "along c", "isotope": "14N", "quadrupole_coupling_size_MHz": 1.64, "highest_NQR_line_MHz": 1.23}, "N2": {"Vzz_1e21_V_per_m2": -4.28, "asymmetry": 0.15, "Vzz_axis": "at 87° to its shortest bond (to Si)", "isotope": "14N", "quadrupole_coupling_size_MHz": 2.12, "highest_NQR_line_MHz": 1.66}}}, "structure": {"cell": {"a": 7.319, "c": 6.946}, "sites": [["Ra", "1a", 0, 0, 0], ["Ra", "1b", "1/3", "2/3", 0.127], ["Ra", "1c", "2/3", "1/3", 0.1969], ["Si", "3d", 0.0411, 0.789, 0.4914], ["Si", "3d", 0.453, 0.0765, 0.6964], ["O", "3d", 0.0143, 0.7272, 0.2681], ["O", "3d", 0.1178, 0.4079, 0.5536], ["O", "3d", 0.4001, 0.023, 0.9193], ["N", "1a", 0, 0, 0.5404], ["N", "3d", 0.4261, 0.2945, 0.6313]], "relaxed_in": "r²SCAN", "starting_structure": "a guess, made by putting other elements into another crystal's structure, with its cell estimated from like compounds, by learned potentials and a fit to DFT's volumes"}, "ground_state": {"method": "r²SCAN", "program": "dft", "energy_above_hull_meV_per_atom": 0, "magnetic_order": "none"}, "notes_on_the_results": {"notes": ["By Löwdin's projections, N1's p orbital along the axis of Vzz holds 1.66 electrons, and the two across it 1.48 each on average; N2's p orbital along the axis of Vzz holds 1.68 electrons, and the two across it 1.47 each on average. These counts move charge from anions to cations, so they compare only between sites with like neighbours, and to about 0.03 electron. In our tests such counts followed large changes of a gradient, but not always those of about 10%.", "We haven't compared a gradient at Ra1, Ra2 and Ra3 with measurement, so the known error doesn't cover it.", "Where the asymmetry is near 1, Vzz's sign and axis say little."]}, "run_times": {"this_property": ["r²SCAN single point with electric field gradients (22 atoms, 150 k-points): 17 s on 16 vCPUs (Intel Xeon).", "r²SCAN single point (22 atoms, 150 k-points): 33 s on 16 vCPUs (Intel Xeon).", "Together these used 13 vCPU-minutes."]}}